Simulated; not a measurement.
{"formula": "Y2Ni4ZnGe3", "space_group": "P-4m2", "property": "optical response and colour of a metal", "method": {"name": "r²SCAN", "program": "dft", "known_error": "In our tests on 21 metals, its reflectance near 633 nm missed the measured one by 4 percentage points in the median, but by 19 to 28 in copper, TiN and AuAl₂, and in an earlier test by 38 in VN."}, "notes": ["The spectrum is that of independent particles, without local fields or spin–orbit coupling. The free electrons' damping isn't calculated, but taken as 0.1 eV. The transitions between bands are smeared by 0.1 eV, and their lifetimes, which would smooth peaks and dips, are left out.", "A reflectance is a flat surface's at normal incidence, and the colour is that of its mirror reflection in daylight. They and ε are means over polarisations. The film is free-standing and has that mean ε, and the sunlight is AM1.5G. The sphere is far smaller than the wavelength, and a value for a range is a mean over photon energy.", "The lowest plasmon is taken as the first energy at which ε₁ rises through zero with an ε₂ under 2, or under 5 if that zero is sharp. The strongest peak of energy loss can lie far higher. Over 8 eV ε₁ often grazes zero, so the plasmon can be many eV wide, and another zero could have counted. Its energy hasn't been tested against measurement."], "structure": {"cell": {"a": 4.027, "c": 9.683}, "sites": [["Y", "2g", 0, 0.5, 0.2496], ["Ni", "1a", 0, 0, 0], ["Ni", "1b", 0.5, 0.5, 0], ["Ni", "2g", 0, 0.5, 0.6314], ["Zn", "1c", 0.5, 0.5, 0.5], ["Ge", "1d", 0, 0, 0.5], ["Ge", "2g", 0, 0.5, 0.8698]], "relaxed_in": "r²SCAN", "starting_structure": "a calculated one from the Alexandria database"}, "values": {"unscreened_plasma_energy_of_free_electrons_eV": 4.29, "least_unscreened_plasma_energy_over_polarisations_eV": 3.38, "polarisation_of_plasmon_and_onset": "across c", "lowest_plasmon_eV": 16.01, "interband_onset_eV": null, "reflectance_percent": {"450 nm": 43, "550 nm": 50, "633 nm": 54, "650 nm": 54}, "permittivity_at_633_nm": {"ε1": -3.3, "ε2": 15}, "interband_ε2": {"0.5 eV": 83, "0.75 eV": 38, "1 eV": 25, "1.25 eV": 18, "1.5 eV": 14, "2 eV": 14, "3 eV": 8.2, "5 eV": 7.6}, "plasmonic_quality_−ε1/ε2_at_633_nm": 0.22, "colour_CIELAB": {"L*": 76, "a*": 2, "b*": 9, "C*": 9}, "sunlight_absorbed_by_an_opaque_piece_percent": 41, "daylight_through_a_10_nm_film_percent": 35, "width_of_hyperbolic_range_eV": 0.0, "absorption_of_a_small_sphere_in_water_um2_per_um3": {"400 to 700 nm": 23, "700 to 1350 nm": 7.1}, "mean_interband_ε2_from_800_to_2500_nm": 31}, "ground_state": {"method": "r²SCAN", "program": "dft", "energy_above_hull_meV_per_atom": 0, "magnetic_order": "none"}, "notes_on_the_results": {"notes": ["The free electrons' plasma energy is 4.29 eV (4.7 across c and 3.4 along c). The plasmon is given for light polarised across c, where the crystal conducts best. That polarisation's ε₁ first rises through zero at 3.09 eV, but with an ε₂ of 8.2 that is too damped to count as a plasmon. The lowest zero that is sharp, or has little loss, is the plasmon at 16.01 eV.", "Up to 8 eV, the mean ε₂ of the transitions between bands has a local peak of 10 at 3.8 eV. For light polarised across c, the ε₂ of the transitions between bands is already over 1 at 0.3 eV, the lowest energy that is looked at, so no onset is given. A clear window, in which it stays under 1 just above the plasmon, is looked for only where the plasmon lies under 5 eV.", "At 633 nm, depending on the polarisation, it reflects 53% across c and 56% along c, a contrast of 4 points by the unrounded values.", "The absorption of a small sphere of it in water has no strong, clear peak between 0.5 and 5 eV, but rises to 53 μm² per μm³ by 5 eV. The sphere's plasmon needs ε₁ near −3.5 and a small ε₂.", "From 3.89 eV to 4.28 eV, ε₁ is negative for one polarisation and positive for another, and that is the widest of several such stretches. But to count as hyperbolic it has to be larger in size than ε₂ in both, and no such range is 0.05 eV wide. Within that stretch it comes nearest at 4.08 eV, where ε is 0.90 + 9.5i across c and −0.58 + 8.9i along c."]}, "run_times": {"this_property": ["r²SCAN single point with independent-particle optics (10 atoms, 384 k-points, 192-point k-mesh for the optics, 156 bands, k·p interpolation between the k-points): 1.9 min on 4 vCPUs (AMD EPYC)."]}}